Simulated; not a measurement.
{"formula": "Sr2FeO3Br", "space_group": "P4/nmm", "property": "infrared spectrum", "method": {"name": "r²SCAN+U+rVV10 (U = 2.5 eV on Fe), from the harmonic vibrations at Γ and the Born charges, with those charges from Berry phases, and with the electronic permittivity in HSE06", "program": "dft", "known_error": "In our tests of r²SCAN on 200 measured infrared and Raman lines of 41 crystals, half of the frequencies were within 1.6% and nine in ten within 7%, soft ones worst, but no intensity was compared with a measurement; none of those tests was on a magnet."}, "notes": ["In our tests HSE06's electronic permittivity was 5% below the measured one in MnO, and 7 to 25% below PBEsol+U's in four oxides.", "By symmetry, the optical modes are 6A1g + B1g + 7Eg, seen in Raman spectra alone; 5A2u + 6Eu, seen in infrared spectra alone; and B2u, seen in neither.", "Only a few kinds of bond are examined in naming a mode's motion, so it may also stretch others.", "The magnetic order has less symmetry than the atoms, and the modes are averaged over its domains, so any splitting that it causes is left out.", "The lines are at their harmonic, transverse frequencies. Stability away from Γ wasn't calculated. Intensities are areas, averaged over directions and for a mole of the formula as it's written. A relative one has the largest as 100, and is null where symmetry forbids the line. Brackets give the direction of the field that is absorbed. Only the main shares of the kinetic energy are given.", "The remaining notes are on the crystal's structure and ground state.", "In our tests on oxides, the gap in r²SCAN with a U missed measured ones by 0.5 eV on average, and was about as often too wide as too narrow.", "r²SCAN+U+rVV10 can choose the wrong magnetic order, or give one to a crystal that really has none."], "structure": {"origin_choice": 2, "cell": {"a": 3.929, "c": 15.15}, "sites": [["Sr", "2c", 0.25, 0.25, 0.0905], ["Sr", "2c", 0.25, 0.25, 0.3234], ["Fe", "2c", 0.25, 0.25, 0.8048], ["O", "2c", 0.25, 0.25, 0.9299], ["O", "4f", 0.75, 0.25, 0.2168], ["Br", "2c", 0.25, 0.25, 0.5848]], "relaxed_in": "r²SCAN+U+rVV10 (U = 2.5 eV on Fe)", "starting_structure": "a measured one from the Crystallography Open Database"}, "values": {"infrared_active_lines": 11, "strongest_line_cm-1": 309, "its_intensity_km_per_mol": 1877, "total_intensity_km_per_mol": 4475, "highest_polar_longitudinal_frequency_cm-1": 693, "lines": [{"frequency_cm-1": 49, "symmetry": "Eg", "relative_intensity": null, "raman_active": true, "kinetic_energy": "Sr 48%, Br 27%"}, {"frequency_cm-1": 79, "symmetry": "Eu (⊥ c)", "relative_intensity": 3, "raman_active": false, "kinetic_energy": "Sr 56%, Br 39%"}, {"frequency_cm-1": 81, "symmetry": "A1g", "relative_intensity": null, "raman_active": true, "kinetic_energy": "Br 49%, Sr 38%"}, {"frequency_cm-1": 93, "symmetry": "A2u (∥ c)", "relative_intensity": 3, "raman_active": false, "kinetic_energy": "Br 71%, Sr 22%"}, {"frequency_cm-1": 96, "symmetry": "Eg", "relative_intensity": null, "raman_active": true, "kinetic_energy": "Sr 69%, Br 25%"}, {"frequency_cm-1": 132, "symmetry": "Eu (⊥ c)", "relative_intensity": 4, "raman_active": false, "kinetic_energy": "Sr 40%, Br 30%, O 19%"}, {"frequency_cm-1": 137, "symmetry": "Eg", "relative_intensity": null, "raman_active": true, "kinetic_energy": "Br 42%, Sr 32%, O 15%"}, {"frequency_cm-1": 149, "symmetry": "A1g", "relative_intensity": null, "raman_active": true, "kinetic_energy": "Br 48%, Sr 24%, Fe 17%"}, {"frequency_cm-1": 163, "symmetry": "Eu (⊥ c)", "relative_intensity": 25, "raman_active": false, "kinetic_energy": "Sr 45%, O 38%"}, {"frequency_cm-1": 173, "symmetry": "Eg", "relative_intensity": null, "raman_active": true, "kinetic_energy": "Sr 42%, O 28%, Fe 23%"}, {"frequency_cm-1": 179, "symmetry": "A2u (∥ c)", "relative_intensity": 3, "raman_active": false, "kinetic_energy": "Sr 87%"}, {"frequency_cm-1": 186, "symmetry": "A1g", "relative_intensity": null, "raman_active": true, "kinetic_energy": "Sr 74%, Fe 23%"}, {"frequency_cm-1": 214, "symmetry": "A1g", "relative_intensity": null, "raman_active": true, "kinetic_energy": "Sr 59%, Fe 31%"}, {"frequency_cm-1": 216, "symmetry": "A2u (∥ c)", "relative_intensity": 4, "raman_active": false, "kinetic_energy": "Fe 45%, Sr 38%, O 16%"}, {"frequency_cm-1": 224, "symmetry": "Eu (⊥ c)", "relative_intensity": 3, "raman_active": false, "kinetic_energy": "O 57%, Fe 34%"}, {"frequency_cm-1": 246, "symmetry": "Eg", "relative_intensity": null, "raman_active": true, "kinetic_energy": "O 74%, Fe 20%"}, {"frequency_cm-1": 266, "symmetry": "B1g", "relative_intensity": null, "raman_active": true, "kinetic_energy": "O 100%"}, {"frequency_cm-1": 266, "symmetry": "B2u", "relative_intensity": null, "raman_active": false, "kinetic_energy": "O 100%"}, {"frequency_cm-1": 309, "symmetry": "Eu (⊥ c)", "relative_intensity": 100, "raman_active": false, "kinetic_energy": "O 75%, Fe 24%"}, {"frequency_cm-1": 309, "symmetry": "Eg", "relative_intensity": null, "raman_active": true, "kinetic_energy": "O 75%, Fe 24%"}, {"frequency_cm-1": 410, "symmetry": "A2u (∥ c)", "relative_intensity": 24, "raman_active": false, "kinetic_energy": "O 76%, Fe 23%"}, {"frequency_cm-1": 456, "symmetry": "A1g", "relative_intensity": null, "raman_active": true, "kinetic_energy": "O 87%"}, {"frequency_cm-1": 532, "symmetry": "Eu (⊥ c)", "relative_intensity": 45, "raman_active": false, "kinetic_energy": "O 96%", "motion": "stretches Fe–O"}, {"frequency_cm-1": 532, "symmetry": "Eg", "relative_intensity": null, "raman_active": true, "kinetic_energy": "O 96%", "motion": "stretches Fe–O"}, {"frequency_cm-1": 642, "symmetry": "A2u (∥ c)", "relative_intensity": 25, "raman_active": false, "kinetic_energy": "O 90%", "motion": "stretches Fe–O"}, {"frequency_cm-1": 646, "symmetry": "A1g", "relative_intensity": null, "raman_active": true, "kinetic_energy": "O 86%", "motion": "stretches Fe–O"}]}, "ground_state": {"method": "r²SCAN+U+rVV10", "program": "dft", "energy_above_hull_meV_per_atom": 0, "magnetic_order": "antiferromagnetic"}, "notes_on_the_results": {"notes": ["The Born charges, as means over directions and each element's atoms, are 2.41 for Sr, 3.47 for Fe, −2.36 for O and −1.23 for Br. A line's dipole needn't follow from the mean Born charges, since their principal values run from 2.47 to 3.97 for Fe and from −3.65 to −1.68 for O."]}, "run_times": {"this_property": ["r²SCAN+U+rVV10 finite-difference Γ-point phonons with their ground state (28 atoms, 32 k-points, spin-polarised): 5.0 min on 16 vCPUs (AMD EPYC).", "r²SCAN+U+rVV10 single point with Berry-phase polarisation, 19 runs (28 atoms, 72 k-points, spin-polarised): 19 to 60 s each on 16 vCPUs (AMD EPYC), summing to 14 min.", "HSE06 single point (28 atoms, 16 k-points, spin-polarised): 41 s on 16 vCPUs (AMD EPYC).", "HSE06 DFPT permittivity and Born charges with their ground state (28 atoms, 16 k-points, further k-points of its own for the field's response, spin-polarised): 5.5 min on 32 vCPUs (AMD EPYC).", "Together these used 8.2 vCPU-hours."]}}